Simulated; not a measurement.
{"material": "amorphous Si₇₄N₂₆ at 2.535 g/cm³", "family": "covalent amorphous films", "design": {"base": "Si", "second": "N", "second_percent": 26, "third": null, "third_percent": 0, "fourth": null, "fourth_percent": 0, "packing": 99}, "nominal_atomic_percent": {"N": 26.0, "Si": 74.0}, "method": "Learned potentials (NEPs) cooled 6 melts of about 100 atoms (starting temperature 2900 to 3200 K) at 5.2 to 22 K/ps, at the design's density. Of several coolings of each, the amorphous one of lowest energy was annealed by the learned potential PET-MAD. The amorphous ones were 6 from NEP89. r²SCAN+rVV10 then relaxed each glass's atoms at 0 K. Springs hindered gas molecules from forming while it was hot, and where there is Si they also hinder any O from bonding to C or H. The density is an input. So fast a quench leaves far more dangling bonds than a real film has, and the composition may really crystallise or unmix. VASP then calculated the cells in r²SCAN+rVV10 at one k-point, without spin. A cell counts as relaxed if no force is over 0.15 eV/Å. A learned potential proposes how the ions follow a strain or a field, and directions in which it slides are pinned. That can leave one cell's modulus a fifth too high. The moduli are Voigt's averages, an upper bound. Neighbours are counted within 0.4 Å of the sum of their covalent radii but not across four-membered rings, and their means are over the atoms other than hydrogen. The mean bond length averages each kind of bond's median, and leaves out bonds to hydrogen. The formation energy is from the elements' crystals and molecules, whose runs had their own cutoff and k-meshes, with no correction. The electrons' responses are plain r²SCAN's. The spectrum is of independent electrons on a finer mesh, with the empty bands raised by HSE06's shift. The index is at 633 nm, from ε∞ in a finite field, with that spectrum's dispersion. A defect's absorption can pull a cell's index below √ε∞.", "check_against_measurements": {"summary": "Against measurements on deposited films, at their measured densities, this method's mean error, and its root-mean-square error in a change, were: Young's modulus 15% high and 31% (9 cases, and 4 with no value); index 31% high and 76% (10 cases, and 7 with no value); dielectric constant κ 4% low and 23% (13 cases, and 1 with no value). Over amorphous materials of all sorts, they were 1% high and 2% for 50 bond lengths, and 1% high and 13% for 53 coordination numbers. The index did no better than predicting no change. No formation energy or thermal conductivity was compared.", "properties": {"Young's modulus": {"bar": "missed, with an error in a change of 31%, against a bar of 22% and 143% for predicting no change", "least_change_taken_as_resolved": "37%"}, "dielectric constant κ": {"bar": "missed, with an error in a change of 23%, against a bar of 15% and 40% for predicting no change", "least_change_taken_as_resolved": "27%"}, "mean bond length": {"bar": "missed, with an error in a change of 2.7% among films, against a bar of 2% and 22% for predicting no change", "least_change_taken_as_resolved": "4%"}, "mean coordination number": {"bar": "missed, with an error in a change of 13% (15% among films), against a bar of 10% and 69% for predicting no change", "least_change_taken_as_resolved": "17%"}}, "failed": {"refractive index": "an error in a change of 76%, against a bar of 3.5% and 18% for predicting no change"}}, "caution": "Some of these results are doubtful; see the notes after them.", "density_g_per_cm3": {"mean": 2.535, "standard_error": 0.0, "cells": 6}, "youngs_modulus_gpa": {"mean": 152.382, "standard_error": 2.818, "cells": 6}, "refractive_index": {"mean": 3.611, "standard_error": 0.053, "cells": 3}, "static_dielectric_constant": {"mean": 14.03, "standard_error": 0.452, "cells": 3}, "mean_coordination": {"mean": 3.713, "standard_error": 0.008, "cells": 6}, "mean_bond_length_angstrom": {"mean": 2.105, "standard_error": 0.002, "cells": 6}, "formation_energy_ev_per_atom": {"mean": -0.277, "standard_error": 0.009, "cells": 6}, "pressure_gpa": {"mean": -0.696, "standard_error": 0.432, "cells": 6}, "reuss_lower_bound_on_youngs_modulus_gpa": 150.104, "neighbours": {"N": {"Si": {"number": 3.006, "median_distance_angstrom": 1.752}}, "Si": {"N": {"number": 1.056, "median_distance_angstrom": 1.752}, "Si": {"number": 2.905, "median_distance_angstrom": 2.361}}}, "notes_on_the_results": {"remarks": ["Cell 3 gave no response to a field. Its gap in r²SCAN is under 0.25 eV, which is too narrow for a finite field.", "Cell 2's response to a field is kept, but is doubtful. Its gap in r²SCAN is under 0.25 eV on the spectrum's finer mesh, and defect levels often inflate such a cell's ε∞, which here is 12.0.", "Where a cell's gap on that mesh is over 0.25 eV, ε∞ is 11.0, 10.7.", "HSE06's highest filled and lowest empty levels at Γ, which may be a defect's, lie 0.85, 0.98, 0.35, 1.14 eV apart in the cells. It puts the six levels on each side of the gap 0.42 eV further apart, on average, than r²SCAN does.", "The cells' own indices are 3.507, 3.648, 3.680.", "These cells' mean spectrum absorbs at the index's wavelength (α is about 100,000 cm⁻¹), so that figure is the real part."]}, "run_times": ["melt and quenches on learned NEPs in LAMMPS, and an anneal on PET-MAD-S 1.6, 6 runs (100 atoms): 3,930 to 4,200 s each on 4 vCPUs (AMD EPYC).", "r²SCAN+rVV10 relaxation in VASP, 6 runs (100 atoms): 392 to 981 s each on 16 vCPUs (AMD EPYC).", "r²SCAN response to a field in VASP, 3 runs (100 atoms): 1,556 to 3,380 s each on 16 vCPUs (AMD EPYC).", "r²SCAN+rVV10 force constants in VASP, 3 runs (100 atoms): 647 to 944 s each on 16 vCPUs (AMD EPYC).", "r²SCAN+rVV10 elastic constants in VASP, 6 runs (100 atoms): 1,069 to 1,561 s each on 16 vCPUs (AMD EPYC).", "HSE06 levels in VASP, 4 runs (100 atoms): 108 to 450 s each on 16 vCPUs (AMD EPYC).", "r²SCAN optical spectrum in VASP, 4 runs (100 atoms): 490 to 787 s each on 16 vCPUs (AMD EPYC, Intel Xeon).", "r²SCAN response to a field in VASP, with no result: 83 s on 16 vCPUs (AMD EPYC)."]}